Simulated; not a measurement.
{"formula": "SrCeInBr6", "space_group": "P-31c", "property": "electric field gradients and quadrupole couplings", "method": {"name": "r²SCAN+U (U = 1 eV on Ce)", "program": "dft", "known_error": "In our tests on 74 crystals, none a known magnet or with a U, 83 quadrupole couplings lay typically 10% from the measured ones, but small ones can be far off, and in four salts with nearly degenerate d orbitals Fe's Mössbauer splittings were mostly 1.6 to 3 times too large."}, "notes": ["The gradients are for atoms at rest. Vzz is the tensor's principal value of largest size. A coupling is the size of eQVzz/h, for the isotope's tabulated quadrupole moment Q (Stone, IAEA, INDC(NDS)-0833, 2021).", "Spin–orbit coupling is left out, which can move the gradients at and beside Ce and In. In our tests it moved some heavy elements' by next to nothing, and Bi's in Bi₂Se₃ by over half.", "The gradients are those of the magnetic state, whose order, uneven filling of the orbitals or slight distortion can give a site a gradient or an asymmetry that the structure's symmetry forbids. Where it makes a site's atoms differ, the largest is given. An NQR line leaves out the hyperfine field of that order, which would split it.", "The remaining notes are on the crystal's structure and ground state.", "In our tests on UO₂, CeO₂ and CeF₃, the gap in r²SCAN+U was about 1 to 3 eV too narrow (against the measured gaps in Chen and Kaltsoyannis, J. Phys. Chem. C 126, 11426, 2022; Lukens et al., Chemical Science, 2023; and Itoh et al., Journal of Luminescence, 2009).", "r²SCAN+U can choose the wrong magnetic order, or give one to a crystal that really has none."], "caution": "The crystal's structure or ground state is in some doubt; see the notes after the results.", "structure": {"cell": {"a": 7.782, "c": 13.687}, "sites": [["Sr", "2c", "1/3", "2/3", 0.25], ["Ce", "2d", "2/3", "1/3", 0.25], ["In", "2b", 0, 0, 0], ["Br", "12i", 0.0123, 0.3677, 0.6291]], "relaxed_in": "r²SCAN+U (U = 1 eV on Ce)", "starting_structure": "a calculated one from the Alexandria database"}, "values": {"sites": {"Sr": {"Vzz_1e21_V_per_m2": 1.37, "asymmetry": 0.0, "isotope": "87Sr", "quadrupole_coupling_size_MHz": 10.1, "highest_NQR_line_MHz": 1.69}, "Ce": {"Vzz_1e21_V_per_m2": null}, "In": {"Vzz_1e21_V_per_m2": 0.6, "asymmetry": 0.0, "isotope": "115In", "quadrupole_coupling_size_MHz": 11.2, "highest_NQR_line_MHz": 1.86}, "Br": {"Vzz_1e21_V_per_m2": -8.07, "asymmetry": 0.63, "Vzz_axis": "at 82° to its shortest bond (to Ce)", "isotope": "79Br", "quadrupole_coupling_size_MHz": 60.2, "highest_NQR_line_MHz": 32.1}}}, "ground_state": {"method": "r²SCAN+U", "program": "dft", "energy_above_hull_meV_per_atom": 38, "magnetic_order": "ferromagnetic", "kind_of_order_is_decided_in_this_method": false}, "notes_on_the_results": {"notes": ["In 10²¹ V/m², Vzz comes out as +1.36 (asymmetry 0.00) at Ce. That isn't given as a value, since the f shell may be partly filled, and this calculation can't be relied on for which of its orbitals are filled.", "By Löwdin's projections, Br's p orbital along the axis of Vzz holds 1.87 electrons, and the two across it 1.77 each on average. These counts move charge from anions to cations, so they compare only between sites with like neighbours, and to about 0.03 electron. In our tests an imbalance of under 0.2 electron followed the gradient poorly.", "The remaining notes are on the crystal's structure and ground state.", "The magnetic order is undecided, since the lowest states are too close to rank with confidence. The spins lie 7.8 Å or more apart and hardly couple, so they would be paramagnetic at all but the lowest temperatures.", "The electrons with a U may settle in several states, and this is the lowest that a search found in this cell."]}, "run_times": {"this_property": ["r²SCAN+U single point with electric field gradients (18 atoms, 75 k-points, spin-polarised): 41 s on 16 vCPUs (Intel Xeon).", "r²SCAN+U single point (18 atoms, 75 k-points, spin-polarised): 53 s on 16 vCPUs (Intel Xeon).", "Together these used 25 vCPU-minutes."]}}